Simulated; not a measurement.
{"formula": "Cu2In2O5", "space_group": "Pna2_1", "property": "electronic permittivity and Born charges", "method": {"name": "HSE06 perturbation theory, with the ions held, on the structure from r²SCAN, in its magnetic order", "program": "dft", "known_error": "In our tests of HSE06 on 15 magnetic insulators, beside four in which it gave no value or didn't finish, the electronic permittivity was typically 6% from the measured one, and no crystal's mean error was much over 10%, except in two compounds of Eu, whose values were 20 and 51% too high."}, "notes": ["The indices and the reflectance, at normal incidence, hold well below the gap and above the vibrations, and the polarisability is by Clausius and Mossotti's relation. A single permittivity is a mean over directions, and the single index and the reflectance follow from the mean electronic permittivity. The principal indices are listed lowest first, and the birefringence is their spread.", "Tensors have x along a and y in the plane of a and b, and a Born tensor is that of the atom at its site's listed position, with a row for each direction of the field. An element's sites are numbered in the structure's order.", "The structure's stability wasn't tested in HSE06.", "The remaining notes are on the crystal's structure and ground state.", "r²SCAN can choose the wrong magnetic order, or give one to a crystal that really has none."], "caution": "Some of these results are doubtful; see the notes after them.", "structure": {"cell": {"a": 10.577, "b": 3.296, "c": 12.3}, "sites": [["Cu", "4a", 0.0095, 0.1627, 0], ["Cu", "4a", 0.24, 0.3471, 0.1062], ["In", "4a", 0.0384, 0.291, 0.7181], ["In", "4a", 0.2116, 0.2888, 0.3885], ["O", "4a", 0.071, 0.2112, 0.1503], ["O", "4a", 0.0775, 0.7758, 0.3594], ["O", "4a", 0.1244, 0.1897, 0.5528], ["O", "4a", 0.1724, 0.7915, 0.7467], ["O", "4a", 0.1787, 0.2955, 0.9557]], "relaxed_in": "r²SCAN", "starting_structure": "a measured one from the Crystallography Open Database"}, "values": {"electronic_permittivity": 4.38, "refractive_index": 2.09, "principal_refractive_indices": [2.018, 2.121, 2.136], "birefringence": 0.118, "reflectance_below_the_gap": 0.125, "electronic_polarisability_Å3_per_formula_unit": 13.6, "electronic_permittivity_tensor": [[4.56, 0, 0], [0, 4.07, 0], [0, 0, 4.5]], "born_charges_e": [{"site": "Cu1", "mean": 1.86, "tensor": [[2.31, 0.35, 0.14], [0.23, 1.26, -0.09], [0.17, -0.14, 2.02]]}, {"site": "Cu2", "mean": 1.84, "tensor": [[2.31, 0.36, 0.14], [0.24, 1.22, -0.09], [0.17, -0.13, 2.01]]}, {"site": "In1", "mean": 3.43, "tensor": [[3.22, 0.01, -0.22], [-0.1, 3.57, 0.19], [-0.12, 0, 3.51]]}, {"site": "In2", "mean": 3.43, "tensor": [[3.22, 0.03, -0.22], [0.09, 3.56, -0.15], [-0.12, -0.04, 3.5]]}, {"site": "O1", "mean": -2.05, "tensor": [[-2.3, -0.19, 0.19], [-0.05, -1.82, -0.03], [0.25, -0.05, -2.03]]}, {"site": "O2", "mean": -2.19, "tensor": [[-2.13, 0.03, -0.13], [0.11, -1.96, -0.01], [-0.28, -0.17, -2.48]]}, {"site": "O3", "mean": -2.08, "tensor": [[-2.19, 0.01, 0.07], [0, -2.04, 0], [0.01, 0, -2.01]]}, {"site": "O4", "mean": -2.19, "tensor": [[-2.13, -0.06, -0.12], [-0.08, -1.95, 0.01], [-0.28, 0.06, -2.49]]}, {"site": "O5", "mean": -2.05, "tensor": [[-2.3, -0.19, 0.18], [-0.04, -1.82, -0.05], [0.24, -0.04, -2.03]]}]}, "ground_state": {"method": "r²SCAN", "program": "dft", "energy_above_hull_meV_per_atom": 25, "magnetic_order": "antiferromagnetic"}, "notes_on_the_results": {"notes": ["Where the gap without exact exchange is narrow or closed, as it is here, HSE06's electronic permittivity can be far off.", "The remaining notes are on the crystal's structure and ground state.", "Without a U, the gap in r²SCAN of a compound with moments on an open d shell can be several times too narrow."]}, "run_times": {"this_property": ["HSE06 single point (36 atoms, 24 k-points, spin-polarised): 3.1 min on 16 vCPUs (AMD EPYC).", "HSE06 DFPT permittivity and Born charges with their ground state (36 atoms, 24 k-points, further k-points of its own for the field's response, spin-polarised): 39 min on 32 vCPUs (AMD EPYC).", "Together these used 22 vCPU-hours."]}}